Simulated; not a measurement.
{"formula": "Na2MgB4N4H20", "space_group": "I4_1/a", "property": "effective masses", "method": {"name": "r²SCAN without spin–orbit coupling or phonons, as the bare bands' conductivity masses, averaged over each edge's carriers at 300 K", "program": "The DFT code and BoltzTraP2 26.3.1", "known_error": "We have no test on bands as narrow as its holes', whose masses depend strongly on the functional, and whose real carriers often hop as small polarons, while in our tests the electrons' masses of 12 semiconductors were 8% off HSE06's."}, "notes": ["A carrier's mass is the harmonic mean over directions.", "The distance to the next band is the least at one k-point, among the states within 0.1 eV of the edge.", "Coordinates of k are in the reciprocal axes of the conventional cell.", "The remaining notes are on the crystal's structure and ground state.", "The gap in r²SCAN is typically 20 to 30% too narrow, by our tests."], "values": {"electron_mass_mₑ": 1.3, "electron_masses_by_direction_mₑ": {"in the ab plane": 1.6, "along c": 0.87}, "electron_density_of_states_mass_mₑ": 1.3, "effective_density_of_conduction_states_at_300_K_per_cm3": 3.6e+19, "conduction_bottom_at": "Γ", "distance_to_the_next_conduction_band_eV": 0.71, "hole_mass_mₑ": 7.0, "hole_masses_by_direction_mₑ": {"in the ab plane": 4.9, "along c": 50}, "hole_density_of_states_mass_mₑ": 15, "effective_density_of_valence_states_at_300_K_per_cm3": 1.4e+21, "valence_top_at": "near k = (0.04, 0.47, 0)", "distance_to_the_next_valence_band_eV": 0.0}, "structure": {"origin_choice": 2, "cell": {"a": 9.368, "c": 12.299}, "sites": [["Na", "8c", 0, 0, 0], ["Mg", "4b", 0, 0.25, 0.625], ["B", "16f", 0.0444, 0.0049, 0.2288], ["N", "16f", 0.1302, 0.3769, 0.7221], ["H", "16f", -0.0115, 0.4081, 0.2992], ["H", "16f", 0.0675, 0.0831, 0.4646], ["H", "16f", 0.0653, 0.0417, 0.8122], ["H", "16f", 0.1126, 0.0684, 0.158], ["H", "16f", 0.1612, 0.0302, 0.5667]], "relaxed_in": "r²SCAN", "starting_structure": "a measured one from the Crystallography Open Database"}, "ground_state": {"method": "r²SCAN", "program": "dft", "energy_above_hull_meV_per_atom": 37, "magnetic_order": "none"}, "run_times": {"this_property": ["r²SCAN single point with band energies, 5 runs (62 atoms, 16 k-points): from 9 s (bands at 21 k-points) to 52 s (bands at 261 k-points) on 16 vCPUs (AMD EPYC), summing to 3.0 min.", "r²SCAN single point with band energies (62 atoms, 16 k-points, bands at 1 k-point): 12 s on 4 vCPUs (AMD EPYC).", "BoltzTraP2, band interpolation and Boltzmann transport (62 atoms, 10 bands, 405 irreducible k-points): 5 s on 4 vCPUs (AMD EPYC).", "Together these used 49 vCPU-minutes."]}}